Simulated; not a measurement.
{"formula": "Sr3Ir2Zn4", "space_group": "C2/m", "property": "orbital make-up of the electronic states", "method": {"name": "r²SCAN, with Löwdin's projections of the states", "program": "our DFT code", "known_error": "In our tests on 61 crystals, our DFT code and VASP agreed within 0.05 eV on a centre and 1 point on a share nine times in ten, but another choice of orbitals often changes a share by 10 to 60% of itself, and typically moves a centre by 0.1 eV, or by 0.3 for an early metal's d and 0.7 for a metal's p."}, "notes": ["Our DFT code projects the states on free atoms' orbitals, made orthogonal by Löwdin's method, and our own script averages over energy, so counts and shares are approximate.", "A shell's centre is the mean energy of the middle 80% of its filled states, over all its element's atoms, and its marks are the means around their 10% and 90% points. Its count includes its share of the bonds, so a formally empty shell has one too.", "In our tests against measurement (in arXiv:1505.05245 and arXiv:2007.11150), r²SCAN put the d states of Zn and Cd 1.6 to 3.2 eV too high.", "Energies are from the Fermi level, and states are counted down to −12 eV, or −17 for Zn 3d. A shell may have gaps between its marks, so its centre is a mean and needn't be a level. Weight in a distant band can pull a mark far out, and the centre too.", "Densities of states are of both spins, and are converged to about 5%, except beside narrow peaks and in dips. Those at the Fermi level are averaged over about 0.1 eV, so beside a steep edge they take in its tail.", "The empty d shell of Sr is projected on for the shares, and not for the counts.", "The d shell of Sr is wide enough to take in part of the neighbours' states, so its weight at the Fermi level can be too high.", "These states are calculated without spin–orbit coupling, which would split Ir 5d."], "caution": "Some of these results are doubtful; see the notes after them.", "structure": {"cell": {"a": 11.217, "b": 4.369, "c": 9.225, "beta": 111.5}, "sites": [["Sr", "2a", 0, 0, 0], ["Sr", "4i", 0.3812, 0, 0.311], ["Ir", "4i", 0.3353, 0, 0.7006], ["Zn", "4i", 0.1534, 0, 0.4267], ["Zn", "4i", 0.2766, 0, 0.9321]], "relaxed_in": "r²SCAN", "starting_structure": "a calculated one from the Alexandria database"}, "values": {"filled_shells": {"Ir 5d": {"electrons_per_atom": 8.8, "centre_eV": -1.94, "lower_mark_eV": -3.6, "upper_mark_eV": -1.0}, "Zn 3d": {"electrons_per_atom": 10.0, "centre_eV": -7.31, "lower_mark_eV": -7.7, "upper_mark_eV": -6.9}}, "states_at_the_fermi_level_per_eV_per_atom": 0.43, "mean_states_per_eV_per_atom_in_ranges_from_the_fermi_level": {"−1.5 to 0 eV": 0.61, "−0.3 to 0 eV": 0.38, "0 to 0.3 eV": 0.5, "0 to 1.5 eV": 0.59}, "shares_at_the_fermi_level_percent": {"Sr 4d": 33, "Ir 5d": 23, "Zn 3d": 1, "the rest": 42}, "states_at_the_fermi_level_per_eV_per_atom_of_its_element": {"Sr 4d": 0.43, "Ir 5d": 0.45, "Zn 3d": 0.01}}, "ground_state": {"method": "r²SCAN", "program": "our DFT code", "energy_above_hull_meV_per_atom": 68, "magnetic_order": "none"}, "notes_on_the_results": {"notes": ["Within 1.5 eV of the Fermi level the density of states, per eV and atom and averaged over about 0.1 eV, is highest (1.62) at the lower end of that range. Within 1.5 eV of the Fermi level it is lowest (0.35) at −0.30 eV.", "The rest of the states lies in shells that aren't named, such as most elements' outer s, or in no orbital, as between the atoms. At the Fermi level it is so large that the named shells are a poor description. Most metals' empty p shells aren't projected on, so their neighbours' counts and shares take in part of that weight."]}, "run_times": {"this_property": ["Our DFT code, r²SCAN single point with density of states, 2 runs (9 atoms, 9×9×9 k-mesh, 17×17×17 k-mesh for the density of states): 89 s to 1.9 min each on 16 vCPUs (AMD EPYC).", "Of these, the runs added for the analysis of the shells (methods run: r²SCAN) used 31 vCPU-minutes.", "Of these, the runs added for the analysis of the Fermi level (methods run: r²SCAN) used 24 vCPU-minutes.", "A calculation may also rest on runs that weren't added for it."]}}